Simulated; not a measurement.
{"formula": "La8CoRh2Cu", "space_group": "P2/m", "property": "a calculation that gave no result", "of": {"calculation": "the spins' linear response", "settings": {"transition": "Curie", "functional": "r2SCAN"}}, "method": {"name": "the spins' linear response, for the crystal as relaxed in r²SCAN", "program": "dft"}, "notes": ["The remaining notes are on the crystal's structure and ground state.", "r²SCAN puts the magnetic metals Cr, Fe and Co too low in energy beside many of their compounds, so one that has been made can seem unstable, most of all where that element is among its competing phases."], "caution": "The crystal's structure or ground state is in some doubt; see the notes after the results.", "structure": {"cell": {"a": 6.29, "b": 8.7, "c": 6.89, "beta": 92.47}, "sites": [["La", "2m", 0.3746, 0, 0.7391], ["La", "2n", 0.3889, 0.5, 0.7353], ["La", "4o", 0.1102, 0.2317, 0.2413], ["Co", "1a", 0, 0, 0], ["Rh", "2l", 0.5, 0.2508, 0.5], ["Cu", "1b", 0, 0.5, 0]], "relaxed_in": "r²SCAN", "starting_structure": "a calculated one from the Alexandria database"}, "ground_state": {"method": "r²SCAN", "program": "dft", "energy_above_hull_meV_per_atom": 90, "magnetic_order": "ferromagnetic"}, "notes_on_the_results": {"notes": ["The calculation in r²SCAN gave no ordering temperature. In this calculation the order doesn't hold, since some of its spins turn over or die, so there are no values.", "The remaining notes are on the crystal's structure and ground state.", "DFT often gives a metal weak moments that the real one lacks, so this one's may not be real."]}, "run_times": {"this_calculation": ["r²SCAN single point (12 atoms, 45 k-points, spin-polarised, light settings): 46 s on 4 vCPUs (Intel Xeon)."]}}